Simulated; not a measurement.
{"formula": "HfAu9", "space_group": "C2/m", "property": "plasma frequency and Fermi velocity", "method": {"name": "r²SCAN", "program": "The DFT code and BoltzTraP2 26.3.1", "known_error": "In our tests on 28 metals, its plasma frequencies missed the measured ones by 13% in the median and were mostly too high, most of all in the magnets Fe and FeSn, at 1.7 and 2.6 times the measured."}, "notes": ["BoltzTraP2 interpolated the bands from 2431 irreducible k-points. The sums over the Fermi surface are at 300 K, without spin–orbit coupling. The plasma frequency is Drude's, unscreened. All electrons are taken to have one mean free path λ, which isn't calculated. Correlations that make electrons heavier are left out."], "values": {"plasma_frequency_eV": 4.68, "rms_fermi_velocity_1e5_m_per_s": 6.63, "resistivity_times_mean_free_path_1e-16_ohm_m2": 16.1, "lowest_plasma_frequency_eV": 4.23, "highest_plasma_frequency_eV": 5.08, "resistivity_times_mean_free_path_along_best_axis_1e-16_ohm_m2": 14.8, "resistivity_times_mean_free_path_along_worst_axis_1e-16_ohm_m2": 18.3}, "structure": {"cell": {"a": 9.262, "b": 4.101, "c": 9.349, "beta": 91.54}, "sites": [["Hf", "2a", 0, 0, 0], ["Au", "2d", 0, 0.5, 0.5], ["Au", "4i", 0.0993, 0, 0.2978], ["Au", "4i", 0.2025, 0, 0.5991], ["Au", "4i", 0.2985, 0, 0.9032], ["Au", "4i", 0.4066, 0, 0.1987]], "relaxed_in": "r²SCAN", "starting_structure": "a calculated one from the Materials Project"}, "ground_state": {"method": "r²SCAN", "program": "dft", "energy_above_hull_meV_per_atom": 19, "magnetic_order": "none"}, "notes_on_the_results": {"notes": ["The plasma frequency is 5.08 eV at 18° from a, 4.69 along b and 4.23 at 18° from the normal to the ab plane, with a root mean square of 4.68. On their own k-mesh, these sums have 0.34 states per eV and atom at the Fermi level.", "The resistivity times λ is 14.8 × 10⁻¹⁶ Ω m² at 13° from a, 15.8 along b and 18.3 at 13° from the normal to the ab plane, with a harmonic mean of 16.1."]}, "run_times": {"this_property": ["r²SCAN single point with band energies, 9 runs (10 atoms, 288 k-points): from 14 s (bands at 124 k-points) to 33 s (bands at 908 k-points) on 16 vCPUs (AMD EPYC), summing to 3.6 min.", "BoltzTraP2, band interpolation and Boltzmann transport, 4 runs (10 atoms): from 10 s (5 bands, 124 irreducible k-points) to 43 s (6 bands, 2,431 irreducible k-points) on 4 vCPUs (AMD EPYC), summing to 80 s.", "Together these used 63 vCPU-minutes."]}}